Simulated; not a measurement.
{"formula": "La2FeGa10", "space_group": "I4/mmm", "property": "magnetic ground state among collinear orders", "method": {"name": "r²SCAN", "program": "dft", "known_error": "On metals of V to Ni other than oxides and halides in our tests, it told rightly whether a magnet has a net moment or is an antiferromagnet in 82 of 96, made strong magnets' net moments 14% too large on average, and gave moments to 13 of 22 that have no magnetic order. Its competing phases and elements may have used any of our builds. Put on one zero, their energies agreed within 0.13 meV per atom in nine of ten, but about one magnetic run in fifty ended in another state."}, "notes": ["The moments are spins alone, and a site's is that within a sphere whose radius is about 0.4 of its atom's shortest bond.", "Plain r²SCAN's moments in the antiferromagnetic metals that we tested were about right where the measured ones are large, but 1 to 2 μB too high where those are about 2 μB or less. Plain r²SCAN also gives moments, small or large, to many metals that have no magnetic order."], "caution": "Some of these results are doubtful; see the notes after them.", "structure": {"cell": {"a": 4.37, "c": 26.23}, "sites": [["La", "4e", 0, 0, 0.144], ["Fe", "2a", 0, 0, 0], ["Ga", "4d", 0, 0.5, 0.25], ["Ga", "4e", 0, 0, 0.3027], ["Ga", "4e", 0, 0, 0.3959], ["Ga", "8g", 0, 0.5, 0.0497]], "relaxed_in": "r²SCAN", "starting_structure": "a calculated one, made by putting other elements into a structure from the Materials Project or the Crystallography Open Database and relaxing it with the learned potential PET-OMat"}, "values": {"magnetic_order": "antiferromagnetic", "kind_of_order_is_decided_in_this_method": true, "net_moment_μB_per_formula_unit": 0.0, "site_moments_μB": {"Fe": [2.33, -2.33]}, "list_of_orders": [{"order": "the ground state's order (spins opposed in all of the Fe–Fe pairs at 4.36 Å and half at 13.51 Å)", "energy_meV_per_magnetic_atom": -29}, {"order": "spins opposed in half of the Fe–Fe pairs at 4.36 Å and half at 13.51 Å", "energy_meV_per_magnetic_atom": -8.8}, {"order": "parallel spins", "energy_meV_per_magnetic_atom": 0}, {"order": "spins opposed in none of the Fe–Fe pairs at 4.36 Å and all at 13.51 Å", "energy_meV_per_magnetic_atom": 4.0}]}, "ground_state": {"method": "r²SCAN", "program": "dft", "energy_above_hull_meV_per_atom": 0}, "notes_on_the_results": {"notes": ["By their coarse meshes of k-points, the list's energies can be several meV off.", "Spins are opposed in all of the Fe–Fe pairs at 4.37 Å and in none at 6.18 Å. The spins form alternating (110) layers, 3.1 Å apart.", "This is the lowest state found from nine collinear starts. The list's distances and energies, per Fe, are from rougher runs with fewer k-points, on the structure relaxed from parallel spins. With the two compared states relaxed and with the full k-points, this state lies 28 meV per Fe below parallel spins. The list leaves out the state without moments, which lies at +736."]}}